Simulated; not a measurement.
{"formula": "PbFe12O19", "space_group": "P6_3/mmc", "property": "an insulator's band gap by Slater's half-occupation idea, a semilocal stand-in for GW", "method": {"name": "the DFT-1/2 method, starting from the crystal as relaxed in r²SCAN+U (U = 2.5 eV on Fe)", "program": "VASP 6.6.1; Quantum ESPRESSO 7.5 for the free atoms' tabulated potentials", "run_in": "PBEsol-1/2", "in_general": "Ferreira, Marques and Teles's method (2008) adds to PBEsol the change in an atom's potential on losing half an electron, cut off to give the widest gap. It is self-consistent, without spin–orbit coupling. Against Tran and Blaha's measured gaps (2017), ours average 0.3 eV too wide for 32 semiconductors (at worst 1.0), and too narrow for five wide-gap oxides (0.5), seven wide-gap halides (1.0), and copper(I) oxide and halides (0.9). Quantum ESPRESSO's atomic code gives that change in the potential, and VASP the levels. Our own scripts trim the change, add it to the PAW data, choose the shells and radii, and find the band edges.", "caveats": ["The method is poor for magnets. In our tests the gaps of Fe₂O₃, MnO and NiO lay 0.6, 1.6 and 3.3 eV under the measured ones, Cr₂O₃'s wasn't widened, and CoO's and EuO's stayed closed. Both spins have the same correction here, but Doumont, Tran and Blaha (2019) did little better on the first five with one that depends on the spin. It can also err the other way: ferromagnetic GdN got a least direct gap of 1.9 eV, for a measured optical gap of 0.9 (Trodahl et al., 2007).", "Its base functional and its rule for d shells were kept here partly because the alternatives overshot measured gaps further, and this crystal may have been among those compared."]}, "notes": ["The method is poor for magnets. In our tests the gaps of Fe₂O₃, MnO and NiO lay 0.6, 1.6 and 3.3 eV under the measured ones, Cr₂O₃'s wasn't widened, and CoO's and EuO's stayed closed. Both spins have the same correction here, but Doumont, Tran and Blaha (2019) did little better on the first five with one that depends on the spin. It can also err the other way: ferromagnetic GdN got a least direct gap of 1.9 eV, for a measured optical gap of 0.9 (Trodahl et al., 2007)."], "caution": "Some of these results are doubtful; see the notes after them.", "structure": {"cell": {"a": 5.906, "c": 23.056}, "sites": [["Pb", "2c", "1/3", "2/3", 0.25], ["Fe", "2a", 0, 0, 0], ["Fe", "2b", 0, 0, 0.25], ["Fe", "4f", "1/3", "2/3", 0.5272], ["Fe", "4f", "1/3", "2/3", 0.6909], ["Fe", "12k", 0.1687, 0.3374, 0.1091], ["O", "4e", 0, 0, 0.152], ["O", "4f", "1/3", "2/3", 0.0552], ["O", "6h", 0.8178, 0.6356, 0.25], ["O", "12k", 0.1568, 0.3136, 0.5525], ["O", "12k", 0.4966, 0.9932, 0.1507]], "relaxed_in": "r²SCAN+U (U = 2.5 eV on Fe)", "starting_structure": "a calculated one from the Materials Project"}, "values": {"band_gap_in_PBEsol-1/2_in_eV": 0.94, "excess_of_the_least_direct_gap_over_the_band_gap_in_PBEsol-1/2_in_eV": 0.25}, "notes_on_the_results": {"notes": ["Band gap in PBEsol-1/2, by VASP, on the structure and in the magnetic order that r²SCAN+U gave: 0.94 eV, from the top of the valence bands at a point near k = (0.05, 0, 0) in the majority spin to the bottom of the conduction bands at Γ in the other. At their nearest, the two edges' k-points lie 0.06 Å⁻¹ apart. The least direct gap within one spin is 1.19 eV, at Γ. Here k is in the reciprocal axes of the conventional cell.", "In plain PBEsol, the valence top's projection on the atoms' orbitals is 53% O p and 46% Fe d. Half an electron was taken from O 2p.", "The radii were scanned on a coarser k-mesh, where plain PBEsol gives no gap, and its bands overlap by at least 0.14 eV. With O 2p's potential cut off at 1.29, 1.51 and 1.77 Å, the gap is 0.88, 0.94 and 0.76 eV, against 0.00 without it, so 1.45 Å was taken, at the peak of a curve through those. With Fe 3d's potential cut off at 0.48, 0.56 and 0.66 Å, the gap is 0.94, 0.92 and 0.87 eV, against 0.94 without it, so it was left out.", "With the correction, the projection is 54% Fe d and 45% O p at the valence top, and 91% Fe d at the conduction bottom. Both edges have much Fe d in them. The correction lowers all of a shell's orbitals alike, so the method is unreliable for such a gap.", "Band gap in r²SCAN+U itself, by our DFT code in the ground state: 1.88 eV, from the top of the valence bands at a point near k = (0.07, 0, 0) in the majority spin to the bottom of the conduction bands at Γ in the other.", "Moments within atomic spheres in PBEsol-1/2: Fe 3.66 to 3.93 μB (r²SCAN+U has 3.75 to 3.96), O 0.02 to 0.31 μB (r²SCAN+U has 0.02 to 0.38)."], "on_the_method": {"caveats": ["With the correction, the projection is 54% Fe d and 45% O p at the valence top, and 91% Fe d at the conduction bottom. Both edges have much Fe d in them. The correction lowers all of a shell's orbitals alike, so the method is unreliable for such a gap."]}}, "run_times": {"this_calculation": ["VASP, PBEsol-1/2 ground state and band-edge search, with the coarser runs that choose the correction (64 atoms, 16 k-points, spin-polarised): 8.6 h on 60 vCPUs (Intel Xeon)."]}}